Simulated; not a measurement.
{"title": "Self-diffusion of Si in MoSi₂, by Si vacancies", "series": ["Guests in MoSi₂, on the Si site"], "method": "Plane-wave PAW DFT in our DFT code, in a neutral periodic cell of the ideal crystal, of fixed size, at 0 K, with no zero-point energy or spin–orbit coupling. The learned potential PET-OMat-S 1.0 proposed starting structures, and gives none of the values. r²SCAN relaxed them with quicker settings: a 2×2×2 k-mesh, a smearing of 0.2 eV, coarser grids, larger cores for a host's late metals, and plane waves that fade out around 390 eV. r²SCAN's energies are single points at those structures, on a 5×5×5 mesh (interpolated from a coarser one) with that cutoff at 450 eV and a search for lower electronic and magnetic states, and are extrapolated from a smearing of 0.1 eV to none. PBEsol, RPBE and optB86b-vdW gave single points on the coarse mesh, with spin only where r²SCAN has moments and with those structures stretched to each one's own lattice, and take r²SCAN's correction for the mesh.", "search": "The potential found 12 forms and tried 50 paths between them. r²SCAN then made 9 relaxations, screened the saddles that could matter by single points, and made 4 climbing-image elastic bands, from bent starts. No saddle's vibrations were calculated. The search allows one vacancy, within 4.7 Å of the guest, and at most one host atom on a wrong site, so it leaves out clusters of vacancies. This is diffusion through the perfect lattice, while in a real film grain boundaries are often much faster.", "definitions": "The guest is one marked atom of the host's. The migration barrier is the highest saddle of the lowest path found on which the guest can travel without end, over the defect's lowest form. The activation energy also has the cost of making the vacancy. A removed host atom goes to a reservoir at either of two limits. Each is where the host meets that pure element (body-centred cubic Mo; diamond-cubic Si) or, if that comes first, where the other element's vacancies cost nothing. Each method has its own limits, which are named as in r²SCAN. These are outer bounds, which ignore antisites, the host's other compounds and any that the guest would form. A relaxation volume is by how much the defect would swell the crystal at a fixed shape (which the bulk modulus also assumes), and directions are on the conventional cell's three axes.", "known_errors": "Against measurements, the main method's activation energies with equilibrium vacancies, taken at a pure element's chemical potential or midway between the two and not at these records' narrower limits, were 51% off on average (2.25 eV, and at worst 101% too high, for Mo in MoSi₂) for 10 cases in TiC, ZrC, NbC, NiAl, MoSi₂, TiSi₂, CoSi₂ and TiN, and 9 were too high. That misses our mark for the values. The other functionals erred alike. The cell's size and the search's limits explain a part. The rest, which wasn't tested, is probably that real samples are off stoichiometry, and diffuse by clusters of defects or along boundaries. So diffusion in a real film may be many decades faster. The barrier wasn't checked apart from the other terms. In tests, a final mesh 1.6 times as dense moved 9 barriers by 0.01 eV on average (0.4% of their size, and 0.03 eV at most), and 21 vacancies' formation energies by 0.03 eV on average (1.4% of their size, and 0.13 eV at most). Cells of twice the size moved 14 barriers by 0.09 eV on average (3.0% of their size, and 0.39 eV at most), and 12 vacancies' formation energies by 0.07 eV on average (2.3% of their size, and 0.29 eV at most). VASP in our DFT code's place moved 7 barriers by 0.01 eV on average (0.3% of their size, and 0.02 eV at most), and 4 vacancies' formation energies by 0.01 eV on average (0.3% of their size, and 0.02 eV at most). The search can miss a lower path or form. Of 53 routes that a test searched again, twice as hard and with other potentials, 4 ended with a saddle or a resting form over 0.1 eV lower, and 2 with one that much higher, by up to 23% of the barrier. ", "host": {"name": "MoSi₂", "structure": "tetragonal MoSi₂ type", "space_group": "I4/mmm (139)", "r²SCAN lattice constants, Å": [3.202, 3.202, 7.819], "r²SCAN bulk modulus, GPa": 219, "supercell": "192 sites, at least 15.01 Å from their images", "formation energy, eV per atom": {"r²SCAN": -0.47, "PBEsol": -0.6, "RPBE": -0.46, "optB86b-vdW": -0.46}, "r²SCAN mean Bader charges, e": {"Mo": 0.15, "Si": -0.08}, "r²SCAN chemical potentials, in eV from the pure elements'": {"Mo-rich": {"Si": -0.71}, "Si-rich": {"Mo": -1.41}}}, "values": {"migration barrier, eV": {"r²SCAN": 0.56, "PBEsol": 0.57, "RPBE": 0.52, "optB86b-vdW": 0.51}, "directions": "That barrier is for travel within the (0 0 1) plane or any equivalent. A vacancy that goes further than 4.7 Å from the guest wasn't tried, and might open more directions at that barrier.", "migration barrier in all three dimensions (an upper bound), eV": {"r²SCAN": 1.32, "PBEsol": 1.21, "RPBE": 1.14, "optB86b-vdW": 1.05}, "agreement": "r²SCAN, PBEsol, RPBE and optB86b-vdW put the migration barrier from 0.51 to 0.57 eV, a spread of 11% of r²SCAN's value."}, "rates": {"about": "Each is log₁₀ of a rate in s⁻¹, as ν exp(−E/kT) with that functional's energy. ν is 4.3 THz, the frequency in a sine-shaped well of the limiting hop's r²SCAN height, length and mass. That leaves out the entropy and the number of equivalent hops, which can add two or more decades, and an error of 0.1 eV is 0.75 decades at 400 °C.", "one vacancy's passages over the highest saddle": {"100 °C": {"r²SCAN": 5.0, "PBEsol": 4.9, "RPBE": 5.6, "optB86b-vdW": 5.7}, "400 °C": {"r²SCAN": 8.4, "PBEsol": 8.3, "RPBE": 8.7, "optB86b-vdW": 8.8}, "800 °C": {"r²SCAN": 10.0, "PBEsol": 9.9, "RPBE": 10.2, "optB86b-vdW": 10.2}}}, "the lowest form, in r²SCAN": {"form": "The guest is on a site of Si, 0.01 Å from its centre. Empty site: Si (4.1 Å from the guest).", "guest's nearest atoms' distances, Å": {"Si": [2.57, 2.61, 2.61, 2.63, 2.63, 3.18, 3.18, 3.19, 3.21], "Mo": [2.58, 2.58, 2.62, 2.62, 2.63]}, "guest's Bader charge, e": -0.09, "guest's Bader volume, Å³": 12.8, "guest's moment, μB": 0.0, "relaxation volume, Å³": -2.7, "atoms around the guest (x y z from it, Å)": "Si 0.05 0.00 -2.57; Mo 1.55 -1.64 -1.25; Mo 1.55 1.64 -1.25; Si 1.60 1.59 1.32; Si 1.60 -1.59 1.32; Mo -1.62 -1.60 -1.29; Mo -1.62 1.60 -1.29; Mo -0.02 0.00 2.63; Si -1.61 1.60 1.33; Si -1.61 -1.60 1.33; Si 0.01 3.18 0.00; Si 0.01 -3.18 0.00; Si 3.19 0.00 -0.13; Si -3.21 0.00 0.00"}, "the highest saddle, in r²SCAN": {"on a hop in which": "an atom of Si moves 2.31 Å", "that atom's nearest atoms' distances, Å": {"Mo": [2.36, 2.36], "Si": [2.52, 2.52, 2.66, 2.66]}, "guest's nearest atoms' distances, Å": {"Si": [2.52, 2.57, 2.59, 2.63, 2.68, 3.13, 3.18, 3.23], "Mo": [2.59, 2.62, 2.63, 2.63, 2.63]}, "guest's Bader charge, e": -0.11, "guest's Bader volume, Å³": 13.1, "guest's moment, μB": 0.0, "relaxation volume, Å³": -1.0, "atoms around the guest (x y z from it, Å)": "Si -2.33 0.68 0.67; Si 1.52 1.58 1.34; Mo 1.60 1.57 -1.30; Si -0.02 -0.03 -2.59; Mo 1.59 -1.63 -1.29; Mo -1.59 -1.65 -1.30; Mo -1.58 1.60 -1.37; Si 1.58 -1.63 1.33; Mo 0.00 -0.06 2.63; Si -1.65 -1.65 1.33; Si -0.06 3.13 0.03; Si 3.18 -0.02 0.01; Si -0.02 -3.23 0.00"}, "path": {"about": "Energies here are r²SCAN's with the quicker settings, over form A, which is the lowest with the final ones. These hops can be repeated without end, and each round advances the guest by 1.6 Å along [0 1 0] on average.", "forms": {"A": {"energy, eV": 0.0, "form": "The guest is on a site of Si, 0.01 Å from its centre. Empty site: Si (4.1 Å from the guest)."}, "B": {"energy, eV": 0.0, "form": "The guest is on a site of Si, 0.06 Å from its centre. Empty site: Si (3.1 Å from the guest)."}, "C": {"energy, eV": 0.0, "form": "The guest is on a site of Si, 0.16 Å from its centre. Empty site: Si (2.5 Å from the guest)."}}, "hops": [{"from": "B", "to": "C", "in which": "an atom of Si moves 2.31 Å", "top, eV": 0.57}, {"from": "C", "to": "C", "in which": "the guest moves 2.31 Å", "top, eV": 0.57}, {"from": "C", "to": "B", "in which": "an atom of Si moves 2.31 Å", "top, eV": 0.57}]}, "run_times": ["r²SCAN relaxation of the perfect supercell, in our DFT code (192 atoms): 129 s on 16 vCPUs (AMD EPYC).", "r²SCAN single points at the full cutoff, on the fine mesh with a search for lower electronic states, and on the coarse mesh, in our DFT code, 7 runs (191 to 192 atoms): 674 to 1,054 s each on 32 vCPUs (AMD EPYC, Intel Xeon).", "single points in PBEsol, RPBE, optB86b-vdW, in our DFT code, 3 runs (191 to 192 atoms): 216 to 1,722 s each on 8 vCPUs (AMD EPYC).", "relaxations of a reference crystal or molecule in each functional, in our DFT code, 6 runs (1 to 8 atoms): 5 to 59 s each on 8 vCPUs (AMD EPYC).", "a search for forms and paths with the learned potential PET-OMat-S 1.0, which only proposes structures (191 atoms): 613 s on 8 vCPUs (Intel Xeon).", "a stretch of the search for the lowest path, which is many r²SCAN relaxations and elastic bands, in our DFT code (191 atoms): 2,253 s on 16 vCPUs (AMD EPYC).", "a search for single sites' forms with the learned potential PET-OMat-S 1.0, which only proposes structures (191 atoms): 585 s on 4 vCPUs (AMD EPYC).", "r²SCAN relaxations of one site, in our DFT code (191 atoms): 144 s on 8 vCPUs (AMD EPYC)."]}